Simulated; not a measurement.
{"formula": "Sr6Cu(CN2)2N3", "space_group": "P2_1/c", "property": "Seebeck coefficient against doping and temperature", "of": {"carriers": "holes"}, "method": {"name": "Boltzmann equation at a constant relaxation time, on HSE06's bands with spin–orbit coupling, as our own script fitted them to its levels and r²SCAN's", "program": "The DFT code and BoltzTraP2 26.3.1", "known_error": "In our only tests with gaps over 1 eV in r²SCAN, on three oxides and TiCoSb, whose gaps reach 2.2 eV, it fell short of all 14 measured coefficients, typically by a third. Our checks add no k-points between the lines that a note describes, so a value can occasionally be off by several times what they show, above all where many bands cross near an edge, as in a supercell."}, "notes": ["Each mass is that of one parabolic band with as many holes and the same conductivity or Seebeck coefficient.", "While one sign of carrier conducts, the coefficient depends on how the relaxation time changes with energy, and not on its length. The second set of values has scattering in proportion to the density of states, which in doped crystals missed measurements by more, nearly always falling short, and sometimes had the wrong sign.", "Doping only moves the Fermi level in the static crystal's bands, which is crude at 10²¹ per cm³. Phonon drag and polarons are left out, and whether the crystal can be so doped or so heated isn't calculated.", "The remaining notes are on the crystal's structure and ground state.", "The gap in r²SCAN is typically 20 to 30% too narrow, by our tests."], "caution": "Some of these results are doubtful; see the notes after them.", "values": {"net_doping_per_cm3": [1e+18, 1e+19, 1e+20, 1e+21], "seebeck_coefficient_microvolt_per_K": {"300 K": [766, 568, 369, 167], "600 K": [793, 594, 395, 191], "900 K": [813, 615, 416, 215]}, "seebeck_coefficient_with_scattering_by_density_of_states_microvolt_per_K": {"300 K": [780, 581, 384, 189], "600 K": [806, 607, 408, 204], "900 K": [821, 623, 424, 221]}, "seebeck_coefficient_by_axis_microvolt_per_K": {"best conducting": {"300 K": [774, 575, 376, 172], "600 K": [791, 592, 393, 187], "900 K": [804, 606, 407, 203]}, "second": {"300 K": [717, 519, 320, 120], "600 K": [820, 621, 424, 240], "900 K": [888, 689, 492, 300]}, "third": {"300 K": [null, null, null, null], "600 K": [null, null, null, null], "900 K": [null, null, null, null]}}, "conductivity_over_relaxation_time_1e18_per_ohm_m_s": {"300 K": [0.0034, 0.034, 0.34, 3.2], "600 K": [0.0027, 0.027, 0.26, 2.5], "900 K": [0.0021, 0.021, 0.21, 2.0]}, "conductivity_over_relaxation_time_by_axis_1e18_per_ohm_m_s": {"best conducting": {"300 K": [0.009, 0.09, 0.9, 8.7], "600 K": [0.0072, 0.072, 0.71, 6.7], "900 K": [0.0056, 0.056, 0.56, 5.2]}, "second": {"300 K": [0.00099, 0.0099, 0.097, 0.74], "600 K": [0.00066, 0.0066, 0.065, 0.6], "900 K": [0.00069, 0.0069, 0.069, 0.69]}, "third": {"300 K": [null, null, null, null], "600 K": [null, null, null, null], "900 K": [null, null, null, null]}}, "fermi_level_below_the_valence_band_top_eV": {"300 K": [-0.18, -0.12, -0.06, 0.01], "600 K": [-0.4, -0.28, -0.16, -0.03], "900 K": [-0.63, -0.45, -0.27, -0.08]}, "conductivity_mass_in_electron_masses": {"300 K": [8.2, 8.2, 8.3, 8.8], "600 K": [11, 11, 11, 11], "900 K": [13, 13, 13, 14]}, "seebeck_mass_in_electron_masses": {"300 K": [8.3, 8.3, 8.2, 7.2], "600 K": [5.1, 5.1, 5.0, 4.5], "900 K": [4.0, 4.0, 3.9, 3.6]}, "highest_power_factor_over_relaxation_time_1e10_W_per_m_K2_s": {"300 K": 9.1, "600 K": 9.1, "900 K": 9.2}, "doping_at_that_power_factor_per_cm3": {"300 K": 8e+20, "600 K": 1e+21, "900 K": 1e+21}, "seebeck_coefficient_at_that_power_factor_microvolt_per_K": {"300 K": 191, "600 K": 195, "900 K": 215}, "gap_of_these_bands_eV": 2.31}, "structure": {"cell": {"a": 3.847, "b": 9.885, "c": 14.662, "beta": 92.04}, "sites": [["Sr", "4e", 0.0075, 0.0723, 0.6092], ["Sr", "4e", 0.467, 0.2458, 0.4446], ["Sr", "4e", 0.4683, 0.1022, 0.1666], ["Cu", "2a", 0, 0, 0], ["C", "4e", 0.1703, 0.7282, 0.7165], ["N", "2d", 0.5, 0, 0.5], ["N", "4e", 0.0142, 0.6683, 0.1924], ["N", "4e", 0.021, 0.6706, 0.4445], ["N", "4e", 0.3554, 0.6327, 0.7416]], "relaxed_in": "r²SCAN", "starting_structure": "a calculated one from the Open Quantum Materials Database"}, "ground_state": {"method": "r²SCAN", "program": "dft", "energy_above_hull_meV_per_atom": 0, "magnetic_order": "none"}, "notes_on_the_results": {"notes": ["The holes are so heavy that they may hop rather than move in bands, which the calculation assumes.", "The bands are r²SCAN's, corrected by a fit to HSE06's own levels at 48 k-points. Near the edges the fit misses a point that is left out of it by about 9 meV, on average.", "The bands have a gap of 2.31 eV, against a gap of 1.50 eV in r²SCAN with spin–orbit coupling.", "The sums count the calculated bands' states within 1.2 eV of the band edges, with BoltzTraP2's limit on the Fermi function's argument (fd._FD_XMAX) set to 60. For the second set, our script finds the mean squared velocity at each energy in bins of 0.005 meV, on up to eight randomly shifted k-meshes.", "BoltzTraP2 interpolated the bands from 618 k-points that symmetry leaves distinct, and misses further points near the edges by about 1 meV. The crystal's lattice planes lie up to 14.7 Å apart, so each k-point near a band edge was put on a line of 16 across the zone, at right angles to those planes. As a check, the sums were repeated with lines of half as many, and with a Fourier series that is smoother from one line to the next, each time with other random shifts. That changes the given tables of Seebeck coefficients and conductivities by 3% or less, with a coefficient's size taken as at least 86 μV/K and at most 500. Any that it changes by over 5%, or doesn't give, is null, as is an axis's coefficient wherever its conductivity is. So is any mass or power factor that rests on one, or itself changes by over 10%, or whose best doping isn't settled. The values along an axis are null wherever it conducts under 2% as well as the best, since the fit's errors of a few meV can exceed the bands' own dispersion along it.", "The values without an axis are for grains of all orientations side by side. In so low a symmetry the axes are the conductivity's principal ones, which are found anew at each doping and temperature. It can conduct under 5% as well along the third as it does at best, so the coefficient there is of little use.", "The highest power factor is sought among the dopings of 10¹⁷ to 10²¹ per cm³ that give the coefficient the carriers' own sign, and leave the Fermi level within 0.5 eV of the gap. At 900 K it is still rising at one of those limits."]}, "run_times": {"this_property": ["r²SCAN+SOC single point with band energies, 7 runs (32 atoms, 20 k-points): from 27 s (bands at 6 k-points) to 2.7 min (bands at 45 k-points) on 16 vCPUs (Intel Xeon), summing to 9.1 min.", "Gaussian-process model of a hybrid's correction to the bands, 4 runs: 2 to 5 s each on 4 vCPUs (Intel Xeon), summing to 14 s.", "HSE06+SOC single point with band energies, 7 runs (32 atoms, 10 k-points, bands at 6 k-points, light settings): 2.6 to 4.3 min each on 32 vCPUs (Intel Xeon), summing to 24 min.", "r²SCAN+SOC single point with band energies, 8 runs (32 atoms, 20 k-points): from 69 s to 8.6 min (both of those: bands at 59 k-points) on 16 vCPUs (Intel Xeon), summing to 35 min.", "BoltzTraP2, band interpolation and Boltzmann transport, 3 runs (32 atoms, 18 bands): from 14 s (314 irreducible k-points) to 30 s (618 irreducible k-points) on 4 vCPUs (AMD EPYC), summing to 72 s.", "Together these used 25 vCPU-hours."]}}